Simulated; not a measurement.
{"formula": "Y3RhIr2Sn3", "space_group": "P-62m", "property": "relaxed structure and formation energy", "method": {"name": "r²SCAN", "program": "dft", "known_error": "On alloys and other crystals with few anions or none in our tests, it missed measured formation enthalpies by 0.05 eV per atom and volumes by 1.5% on average. Its competing phases and elements may have used one too. Put on one zero, their energies agreed within 0.13 meV per atom in nine of ten, but about one magnetic run in fifty ended in another state."}, "notes": ["A learned potential took the relaxation's first steps, and DFT finished it. No distortion of lower symmetry was looked for, except any that an order of spins or orbitals brings, so the crystal may be unstable against one.", "The values with spin–orbit coupling rest on a further run, with no atom moved. All the others leave it out.", "The hull is built from a list of measured and predicted phases of these elements, in the same method. Most of those were relaxed by a learned potential and then loosely by DFT, which in a few left the potential's cell as it was.", "In our tests the cohesive energies of 22 transition metals missed by 0.4 eV per atom on average, and a compound carries its elements' errors in proportion.", "The states at the Fermi level are averaged over about 0.1 eV.", "The formation energy is relative to hcp Y (ferromagnetic in r²SCAN, unlike the real metal; the moments lower that metal by about 40 meV per Y atom), fcc Rh, fcc Ir and grey Sn.", "Our list of phases has no other structure of this formula, so none was compared.", "r²SCAN puts grey tin, the reference for Sn, about 0.1 eV per atom too far below white tin, the metal (against the real difference in Mehl et al., arXiv:2010.07168). So a metal's formation energy can be about 0.1 eV too high for each Sn atom, as our fit to measured intermetallics also finds, with a wide scatter. That changes its energy above the hull only where elemental Sn is a competing phase."], "values": {"formation_energy_eV_per_atom": -0.932, "energy_above_hull_meV_per_atom": 0, "cohesive_energy_eV_per_atom": 5.58, "band_gap_eV": 0.0, "states_at_fermi_level_per_eV_per_atom": 0.5, "unenhanced_sommerfeld_coefficient_mJ_per_K2_per_mol_of_atoms": 1.18, "density_g_per_cm3": 9.77, "volume_Å3_per_atom": 20.97, "magnetic_order": "none", "formation_energy_with_spin_orbit_eV_per_atom": -0.922, "band_gap_with_spin_orbit_eV": 0.0, "states_at_fermi_level_with_spin_orbit_per_eV_per_atom": 0.48, "dimensions_of_bonding": 3, "is_polar": false, "nearest_neighbours_Å": {"Rh–Sn": 2.75, "Ir–Sn": 2.83, "Y–Ir": 2.98}, "neighbours": {"Y": "4 Ir at 2.98 Å, 1 Rh at 3.07 Å and 6 Sn (2 at 3.15 and 4 at 3.31 Å)", "Rh": "6 Sn at 2.75 Å and 3 Y at 3.07 Å", "Ir": "3 Sn at 2.83 Å and 6 Y at 2.98 Å", "Sn": "2 Rh at 2.75 Å, 2 Ir at 2.83 Å and 6 Y (2 at 3.15 and 4 at 3.31 Å)"}, "shortest_distances_of_other_pairs_Å": {"Sn–Sn": 3.4, "Y–Y": 3.84, "Rh–Rh": 3.84, "Ir–Ir": 3.84}, "lowest_mixture_of_other_formulas": [{"formula": "YIrSn", "space_group": "P-62m", "share_of_atoms": 0.667, "formation_energy_eV_per_atom": -0.91, "structure_is_by_analogy": true}, {"formula": "YRhSn", "space_group": "P-62m", "share_of_atoms": 0.333, "formation_energy_eV_per_atom": -0.951, "structure_is_from": "the Materials Project"}], "energy_above_that_mixture_meV_per_atom": -8}, "structure": {"cell": {"a": 7.536, "c": 3.838}, "sites": [["Y", "3f", 0.4073, 0, 0], ["Rh", "1a", 0, 0, 0], ["Ir", "2d", "1/3", "2/3", 0.5], ["Sn", "3g", 0.7392, 0, 0.5]], "relaxed_in": "r²SCAN", "before_relaxation": {"source": "a calculated one from the Open Quantum Materials Database", "space_group": "P-62m", "cell": {"a": 7.561, "c": 3.882}, "sites": [["Y", "3f", 0.4076, 0, 0], ["Rh", "1a", 0, 0, 0], ["Ir", "2d", "1/3", "2/3", 0.5], ["Sn", "3g", 0.7396, 0, 0.5]]}}, "notes_on_the_results": {"notes": ["The relaxed crystal is itself among the listed phases, one from OQMD.", "No lower state came from starting with parallel or opposed spins."]}, "run_times": {"relaxation_and_ground_state": ["The learned potential PET-MAD, first guess at the structure, which DFT may not use (9 atoms): 16 s on 4 vCPUs (AMD EPYC).", "r²SCAN single point, 11 runs: from 11 s (9 atoms, 225 k-points, light settings) to 48 s (18 atoms, 5×5×5 k-mesh, spin-polarised, light settings) on 4 vCPUs (AMD EPYC), summing to 4.4 min.", "r²SCAN single point (18 atoms, 162 k-points, spin-polarised, light settings): 34 s on 16 vCPUs (AMD EPYC).", "r²SCAN relaxation (9 atoms, 250 k-points, 5 steps): 33 s on 4 vCPUs (AMD EPYC).", "r²SCAN single point with band energies (9 atoms, 270 k-points, bands at 128 k-points): 14 s on 16 vCPUs (AMD EPYC).", "r²SCAN single point with density of states (9 atoms, 128 k-points, 1,024-point k-mesh for the density of states): 29 s on 4 vCPUs (AMD EPYC).", "r²SCAN+SOC single point with density of states (9 atoms, 128 k-points, 1,024-point k-mesh for the density of states): 42 s on 16 vCPUs (AMD EPYC).", "Together these used 47 vCPU-minutes."]}}